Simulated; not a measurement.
{"title": "A matched pair for the selective deposition of Mo: MoO₂Cl₂, with butanal as the inhibitor, on Mo(110) and on AlN", "precursor": "MoO₂Cl₂ [dichlorodioxomolybdenum]", "inhibitor": "butanal", "co-reactant": "H₂ [hydrogen]", "series": ["Selective deposition: MoO₂Cl₂ [dichlorodioxomolybdenum], after each inhibitor, on two surfaces. The first is bare Mo(110), and the second is AlN(0001), with NH₂ on three in four of the top Al atoms and NH₃ on the rest", "Selective deposition: MoO₂Cl₂ [dichlorodioxomolybdenum], after butanal, on two surfaces. The first is bare Mo(110), and the second is each member in turn"], "method": "Plane-wave PAW DFT, on periodic slabs. Learned potentials quenched any glass and proposed the poses and paths, and r²SCAN+rVV10 refined the lowest, so it gives the structures, bond lengths and charges. The other functionals' energies are single points on those structures, with hybrids only where the slab has a gap. A lower pose or path may exist, and only a few sorts of first reaction were searched. On a layer those were up to three sorts at what is left of the surface, and one attack on the inhibitor.", "known_errors": "Such calculations failed our test of whether they predict a measured selectivity. A kinetic rule, which we fixed beforehand, turned their energies into a call of growth on one surface, on the other, or with no selectivity. It was right for 22 of 50 published cases (44%), where always saying “no selectivity” is right for 25. Of the 25 selective cases it got 6 and had 3 backwards, and it called 9 of the other 25 selective. Where all the functionals agreed it was right for 19 of 38. On 24 further cases it got 11, as does that same guess. This tests the slabs, the energies and that rule together, and says nothing of any one energy's accuracy. The simpler comparisons of rates that are given here weren't tested themselves, and neither they nor the methods' agreement should be read as a forecast of whether or where a film grows. Each surface is one small, ideal patch, which is taken to stay as it is. A rate is that of the most reactive site that was found, however scarce, so a face with few such sites can seem as reactive as one with many. Steps, grain boundaries, dirt, later reactions, the precursor's decomposition in the gas and the growth of nuclei are left out, so a ratio of first steps' rates isn't a film's selectivity. This method's transition states missed our check against measurements: r²SCAN+rVV10 put 18 of 19, mostly of small molecules on silicon and metals, lower against the gas than experiments do, and was off by 0.38 eV on average (76% of their mean size, or 3.7 decades in a rate at 250 °C), and rev-vdW-DF2 by 0.30 eV (59%). A second check judged r²SCAN+rVV10's mean errors by pass marks that we fixed beforehand. Its measurements are mostly of small molecules, and its desorptions mostly of weakly bound ones, near 200 K. The 55 free-energy barriers to desorption from metals were 22% off, mostly too high, which passes, but is no better than guessing one value for all (rev-vdW-DF2 was 30% off, mostly too low, and misses). Without Au and Ag r²SCAN+rVV10's error is 32%, which would miss. The 31 on bare oxides and graphite were 18% off, which passes (rev-vdW-DF2 was 29% off, and misses). The 20 prefactors of desorption were 1.5 decades off, mostly too high, which only just passes, but is no better than guessing one value for all. The 16 free-energy barriers to a first reaction on metals were 26% off, mostly too low, which misses (rev-vdW-DF2 was 26% off, mostly too low, and misses). The 14 free-energy barriers to a layer's decomposition on metals were 51% off, mostly too high, which misses, and is no better than guessing one value for all (rev-vdW-DF2 was 50% off, and misses). The worst was four times too high, in a perfect layer that left its fragments no free site, and 3 more layers gave no value. The 10 chances that a precursor reacts at a collision were 4.2 decades off, too high in 8, which misses, and is no better than guessing one value for all (rev-vdW-DF2 was 4.0 decades off, too high in 8, and misses). About half of those references are our estimates from the dose that saturates a face, whereas the calculation is for its best site. The 12 chances that H₂ or CH₄ reacts at a collision with a metal were 1.6 decades off, too high in 12, which passes (rev-vdW-DF2 was 1.0 decades off, too high in 10, and passes). The 43 full layers' densities were 27% off, which misses. On metals the outcome was right for 42 of 43 molecules that react on heating, and 18 of 27 that leave whole, which misses. Another 5 of its slowest cases hadn't ended. No rate was checked for a precursor of Mo, Ru or Hf, on a native oxide, or for any precursor on a layer.", "definitions": "Energies are electronic ones, in eV, with no zero-point term. A binding energy, a top and a reaction energy count from the surface and the molecule apart, and are negative where they lie lower. A reaction's top is its highest saddle, or what stands in for one, and its products may lie higher still. Its barrier is that top above the whole molecule's bound state, as it's given. No barrier was searched between that state and the gas or a path's start, so the desorption barrier is taken as the binding's size. A reaction's values are those of the site where its path was followed, and its product may lie lower at another. A table of the fastest reaction's rates takes each method's own fastest at each temperature. Where an earlier saddle is given, though, it does lie between the gas and the bound state, and the top is the highest after it. But on a layer each reaction's way in from the gas was followed too, and gives the top where it's the harder step. A layer's loss counts from the intact layer, with any co-reactant apart. It's that of one of the better-held molecules, so a weaker one may go sooner, and the last ones later. A method that has no value for it is given r²SCAN+rVV10's in the fates. Those and the uptakes are a freshly dosed layer's, before any co-reactant. A star marks what is bound to the surface, and ·H a molecule or ligand that has taken up a hydrogen.", "rates": {"about": "Rates are by transition-state theory, from each named method's energies on r²SCAN+rVV10's structures, with a value for each temperature. The spread is the range of the methods' logarithms. rev-vdW-DF2 and optB88-vdW are close kin, so their agreement shows little. Gases are ideal, with their translation, rigid rotation, symmetry number and spin. Calculated vibrations are r²SCAN+rVV10's harmonic ones, of the whole molecule and of the surface's light atoms that it engages. A small imaginary one counts as real, and any under 50 cm⁻¹ is raised to that. Vibrations from the clean face are r²SCAN+rVV10's harmonic ones for the same sort of state without the inhibitor, so they leave out any entropy that crowding takes. Estimated vibrations come from a rule of ours, which turns a gas's rigid motions into soft vibrations and is fitted to calculated ones, so their prefactors are only typical ones. On 919 calculated states, most of them outside that fit, it misses the free energy's thermal part by 12% on average (about 13-fold in a rate at 280 °C), and by far more with bulky ligands, so it's shifted to match a like calculated state where there is one. Every site is taken to cover 0.2 nm², to match the calculated one, to ignore its neighbours and to trap each molecule that strikes it while it's empty. Desorption follows from that by detailed balance. Where an earlier saddle lies between the gas and the bound molecule, desorption has to cross that too. “At once” marks a constant over kT/h, about 10¹³ s⁻¹, where this theory fails and no spread is given. A reaction's rate is how fast an unreacted site is converted for good, if that were its only reaction. A product can fall back until its by-product leaves, or until a further step uses it up, which is assumed to take a second. Only the time that a site spends unreacted is counted, so a rate can exceed that step's. A reaction with no barrier, whose product lies below the bound molecule, is taken straight from the gas, with no wait as that molecule, so its rate is an upper limit. A layer's group that leaves as a molecule counts as lost only once it's in the gas. An H atom that splits off an arriving molecule on a metal is assumed not to return. The rate includes the wait for a molecule, so it can't exceed the collisions, and methods that all reach that limit may still differ on the barrier. Tunnelling, other conformers and a weakly bound molecule's free gliding are left out, so the spread isn't the whole error. These are single steps on an ideal face, and not rates of growth.", "celsius": [250, 400, 550], "pressures_Pa": {"precursor": 10, "inhibitor": 100, "co-reactant": 100}}, "surfaces": {"Mo(110)": {"is": "bare Mo(110)", "work_function_eV": {"r²SCAN+rVV10": 4.74}}, "AlN": {"is": "AlN(0001), with NH₂ on three in four of the top Al atoms and NH₃ on the rest", "note": "The slab is undoped, so the field of the crystal's spontaneous polarisation isn't screened by carriers. Its lowest empty level lies at its back, which narrows its gap and can take an adsorbate's electron.", "slab's_band_edges_from_the_vacuum_eV": {"r²SCAN+rVV10": {"highest_filled": -5.23, "lowest_empty": -2.35}, "HSE06-D3(BJ)": {"highest_filled": -5.87, "lowest_empty": -2.41}}}}, "precursor_on_the_clean_surfaces": {"Mo(110)": {"cell": "1.12 nm², 64 atoms before the gas, 3×3 k-points and 540 eV", "doubts": ["Some of these results are doubtful; see the notes after them."], "whole_molecule": {"held_by": "4 bonds between its Mo and the face's Mo, 4 bonds between its O and the face's Mo and 5 bonds between its Cl and the face's Mo", "shortest_distances_Å": {"its Mo to the face's Mo": 2.39, "its O to the face's Mo": 1.91, "its Cl to the face's Mo": 2.51}, "its_most_stretched_bond": "Mo–Cl, by 27%", "bader_charge_of_the_bound_molecule_e": -2.42, "binding_energy_eV": {"r²SCAN+rVV10": -5.06, "rev-vdW-DF2": -4.54, "optB88-vdW": -4.52, "spread": "0.54 eV (11%)"}, "vibrations": "calculated", "desorption": {"log10_prefactor_per_second_at_400_C": 17.6, "log10_rate_constant_per_second": {"r²SCAN+rVV10": [-30.1, -19.5, -12.7], "rev-vdW-DF2": [-25.1, -15.5, -9.5], "optB88-vdW": [-24.9, -15.4, -9.4], "spread": [5.2, 4.1, 3.3]}}}, "fastest_reaction_by_r²SCAN+rVV10_at_400_C": {"equation": "MoO₂Cl₂ → MoO₂Cl* + Cl*", "doubts": ["Some of these results are doubtful; see the notes after them."], "sort": "scission of its Mo–Cl bond", "bader_charge_of_the_gas's_atoms_at_its_end_e": -2.71, "reaction_energy_eV": {"r²SCAN+rVV10": -5.98, "rev-vdW-DF2": -5.35, "optB88-vdW": -5.3, "spread": "0.68 eV (11%)"}, "vibrations": "calculated", "notes_on_the_results": {"doubts": ["No barrier was found on the path to its product, so its rate is an upper limit.", "Its reaction energy is that of a lower form of the product, to which no way was calculated."]}}, "other_reactions": [{"equation": "MoO₂Cl₂ → MoOCl* + O* + Cl*, in which further bonds part too", "doubts": ["Some of these results are doubtful; see the notes after them."], "r²SCAN+rVV10": {"reaction_energy_eV": -6.15}, "notes_on_the_results": {"doubts": ["Another proposed path, which might be lower, came to nothing in DFT.", "One of its bonds parts where no saddle was located, so its saddle is that of another stage.", "Bonds other than its own changed too, and the energies include that."]}}], "notes_on_the_results": {"doubts": ["The bound molecule has a bond far longer than in the gas (Mo–Cl, by 27%), so it's only loosely called whole.", "The single point of the bound molecule has a force of 0.18 eV/Å, where the run that made its structure had 0.02. That run had no spin, and the single point has moments."]}}, "AlN": {"cell": "1.00 nm², 144 atoms before the gas, 1×1 k-points and 540 eV", "doubts": ["Some of these results are doubtful; see the notes after them."], "whole_molecule": {"held_by": "1 bond between its Mo and the face's N, 3 hydrogen bonds between its O and the face's H and 3 hydrogen bonds between its Cl and the face's H", "shortest_distances_Å": {"its Mo to the face's N": 1.78, "its O to the face's H": 1.53, "its Cl to the face's H": 2.18}, "its_most_stretched_bond": "Mo–Cl, by 15%", "bader_charge_of_the_bound_molecule_e": -0.87, "binding_energy_eV": {"r²SCAN+rVV10": -0.87, "rev-vdW-DF2": -0.64, "optB88-vdW": -0.75, "HSE06-D3(BJ)": -1.11, "ωB97M-V": -0.66, "spread": "0.47 eV (54%)"}, "vibrations": "calculated and estimated", "desorption": {"log10_prefactor_per_second_at_400_C": 13.4, "log10_rate_constant_per_second": {"r²SCAN+rVV10": [9.6, 10.4, 11.0], "rev-vdW-DF2": [9.9, 10.7, 11.2], "optB88-vdW": [9.8, 10.6, 11.1], "HSE06-D3(BJ)": [8.7, 9.8, 10.5], "ωB97M-V": [8.6, 9.7, 10.3], "spread": [1.3, 1.0, 0.9]}}}, "fastest_reaction_by_r²SCAN+rVV10_at_400_C": {"equation": "N–H* + MoO₂Cl₂ → N–MoO₂Cl* + HCl", "doubts": ["Some of these results are doubtful; see the notes after them."], "sort": "exchange of its Cl with the face's N–H", "lengths_at_its_top_Å": {"N–H, parting": 1.03, "Mo–Cl, parting": 2.46, "Mo–N, forming": 2.08}, "reaction_energy_with_the_by_product_in_the_gas_eV": {"r²SCAN+rVV10": -0.24, "rev-vdW-DF2": -0.18, "optB88-vdW": -0.26, "HSE06-D3(BJ)": -0.52, "ωB97M-V": -0.23, "spread": "0.34 eV (142%)"}, "the_same_with_the_product_settled_to_a_lower_form_which_the_rates_do_not_use_eV": {"r²SCAN+rVV10": -0.38, "rev-vdW-DF2": -0.3, "optB88-vdW": -0.39, "HSE06-D3(BJ)": -0.65, "ωB97M-V": -0.42, "spread": "0.35 eV (92%)"}, "desorption_barrier_of_the_by_product_eV": {"r²SCAN+rVV10": 0.94, "rev-vdW-DF2": 0.84, "optB88-vdW": 0.87, "HSE06-D3(BJ)": 1.0, "ωB97M-V": 0.77, "spread": "0.23 eV (24%)"}, "vibrations": "calculated", "log10_prefactor_per_second_at_400_C": 13.4, "notes_on_the_results": {"doubts": ["Its saddle is very loose, or another motion's.", "At its path's end the HCl has given its proton to another atom, so its desorption energy includes its forming again.", "A path with a saddle 0.17 eV lower was passed over, for its poorer product or its other stages."]}}, "other_reactions": [{"equation": "N–H* + MoO₂Cl₂ → N–MoOCl₂(OH)*", "doubts": ["Some of these results are doubtful; see the notes after them."], "r²SCAN+rVV10": {"earlier_saddle_on_the_way_to_the_bound_molecule_eV": -0.45, "reaction_energy_eV": -1.07}, "notes_on_the_results": {"doubts": ["At 400 °C its product mostly falls back.", "The bound molecule, or a like form of it, lies on its path, past a saddle at -0.45 eV in r²SCAN+rVV10. That saddle counts in the rate from the gas and in desorption, though another way in might be lower. The top that is given is the highest after it, and its vibrations are estimated.", "Its reaction energy is that of a lower form of the product, to which no way was calculated."]}}], "notes_on_the_results": {"doubts": ["2 of the face's protons moved to, or well towards, another atom under the bound molecule. The binding includes that, and no barrier to it was searched for."]}}}, "inhibitor_on_the_clean_surfaces": {"Mo(110)": {"cell": "1.12 nm², 64 atoms before the gas, 3×3 k-points and 540 eV", "whole_molecule": {"held_by": "2 bonds between its O and the face's Mo and 4 bonds between its C and the face's Mo", "shortest_distances_Å": {"its O to the face's Mo": 2.08, "its C to the face's Mo": 2.26}, "its_most_stretched_bond": "C–O, by 18%", "bader_charge_of_the_bound_molecule_e": -1.02, "binding_energy_eV": {"r²SCAN+rVV10": -2.6, "rev-vdW-DF2": -2.31, "optB88-vdW": -2.25, "spread": "0.35 eV (13%)"}, "vibrations": "calculated", "desorption": {"log10_prefactor_per_second_at_400_C": 18.4, "log10_rate_constant_per_second": {"r²SCAN+rVV10": [-6.2, -0.7, 2.7], "rev-vdW-DF2": [-3.4, 1.5, 4.5], "optB88-vdW": [-2.9, 1.9, 4.9], "spread": [3.3, 2.6, 2.2]}}}, "fastest_reaction_by_r²SCAN+rVV10_at_400_C": {"equation": "butanal → C₄H₇O* + H*, by C–H scission", "doubts": ["Some of these results are doubtful; see the notes after them."], "sort": "scission of one of its C–H bonds", "lengths_at_its_top_Å": {"C–H, parting": 1.58}, "reaction_energy_eV": {"r²SCAN+rVV10": -2.87, "rev-vdW-DF2": -2.55, "optB88-vdW": -2.48, "spread": "0.39 eV (14%)"}, "vibrations": "calculated", "log10_prefactor_per_second_at_400_C": 13.2, "notes_on_the_results": {"doubts": ["By r²SCAN+rVV10 at 400 °C its H could return within a second, so its rate holds only if that H is carried off."]}}}}, "inhibitor_layers": {"Mo(110)": {"form": "a layer of C₄H₇O from butanal, held by O–Mo and C–Mo bonds (butanal → C₄H₇O* + ½ H₂)", "molecules_in_the_cell": 9, "molecules_per_nm2": 5.9, "height_Å": 5.9, "bonds_to_the_face": {"C–Mo": {"for_each_molecule": 2.0, "mean_Å": 2.39}, "O–Mo": {"for_each_molecule": 2.4, "mean_Å": 2.19}}, "share_of_the_face_hidden_from_above": 1.0, "widest_opening_from_above_Å": 0.3, "widest_opening_with_one_missing_Å": 0.4, "energy_of_adding_the_first_eV": {"r²SCAN+rVV10": -2.38, "rev-vdW-DF2": -2.19, "optB88-vdW": -2.13, "spread": "0.25 eV (11%)"}, "loss_by_H₂": {"equation": "C₄H₇O* + H₂ → butanal + H*", "doubts": ["Some of these results are doubtful; see the notes after them."], "reaction_energy_with_the_by_product_in_the_gas_eV": {"r²SCAN+rVV10": 0.95, "rev-vdW-DF2": 0.86, "optB88-vdW": 1.01, "spread": "0.15 eV (16%)"}, "vibrations": "calculated", "log10_rate_per_molecule_per_second": {"r²SCAN+rVV10": [-3.7, -1.8, -0.6], "rev-vdW-DF2": [-4.6, -2.5, -1.1], "optB88-vdW": [-3.6, -1.7, -0.5], "spread": [1.0, 0.8, 0.6]}, "notes_on_the_results": {"doubts": ["Its saddle is very loose, or another motion's.", "This is of H₂'s binding. No bound state of the whole molecule was found.", "The layer is crowded, in that its weakest molecule gains 1.8 eV less than a lone one in r²SCAN+rVV10. Any one molecule's loss can relieve that, so a fast loss may only thin the layer."]}}}, "AlN": {"no_layer": "No layer was built, since by r²SCAN+rVV10 the whole molecule leaves within a second even at 100 °C, and no reaction that was found would leave a lasting product within an hour at 1 kPa and up to 400 °C."}}, "precursor_on_a_full_layer": {"Mo(110)": {"cell": "1.54 nm², with 196 atoms in the slab and its layer, 2×2 k-points and a cutoff of 540 eV", "doubts": ["Some of these results are doubtful; see the notes after them."], "not_searched": ["The products of an attack at the O that anchors the inhibitor, with a ligand going to the face's Mo didn't keep their bonds as DFT relaxed them."], "whole_molecule": {"held_by": "the charge that it has traded with the surface, with no bond or hydrogen bond, going by distances", "shortest_distances_Å": {"its Mo to an inhibitor's C": 3.68}, "height_of_its_Mo_above_the_undisturbed_layer's_highest_heavy_atom_Å": 1.3, "bader_charge_of_the_bound_molecule_e": -0.43, "binding_energy_eV": {"r²SCAN+rVV10": -0.73, "rev-vdW-DF2": -0.62, "optB88-vdW": -0.78, "spread": "0.16 eV (22%)"}, "vibrations": "estimated", "desorption": {"log10_prefactor_per_second_at_400_C": 16.4, "log10_rate_constant_per_second": {"r²SCAN+rVV10": [10.7, 12.0, 12.8], "rev-vdW-DF2": [11.8, 12.9, "at once"], "optB88-vdW": [10.3, 11.7, 12.6], "spread": [1.5, 1.2, null]}}}, "notes_on_the_results": {"doubts": ["The whole precursor binds more strongly once it has entered between the inhibitors, which is listed as a reaction.", "The bound precursor is partly or wholly an ion, with no bond to the face or the layer. Such ions repel, so this binding holds only for about one to a cell, and doesn't show that they would fill the sites. No hybrid checked that transfer of charge, which semilocal functionals tend to overstate."]}}}, "precursor_on_a_layer_with_one_molecule_missing": {"Mo(110)": {"cell": "1.54 nm², with 184 atoms in the slab and its layer, 2×2 k-points and a cutoff of 540 eV", "doubts": ["Some of these results are doubtful; see the notes after them."], "not_searched": ["The products of an attack at the O that anchors the inhibitor, with a ligand going to the face's Mo didn't keep their bonds as DFT relaxed them."], "whole_molecule": {"held_by": "the charge that it has traded with the surface, with no bond or hydrogen bond, going by distances", "shortest_distances_Å": {"its Mo to an inhibitor's H": 3.01}, "height_of_its_Mo_above_the_undisturbed_layer's_highest_heavy_atom_Å": 0.4, "bader_charge_of_the_bound_molecule_e": -0.5, "binding_energy_eV": {"r²SCAN+rVV10": -0.82, "rev-vdW-DF2": -0.64, "optB88-vdW": -0.85, "spread": "0.21 eV (26%)"}, "vibrations": "estimated", "desorption": {"log10_prefactor_per_second_at_400_C": 16.4, "log10_rate_constant_per_second": {"r²SCAN+rVV10": [9.9, 11.4, 12.3], "rev-vdW-DF2": [11.7, 12.7, "at once"], "optB88-vdW": [9.6, 11.1, 12.1], "spread": [2.1, 1.6, null]}}}, "fastest_reaction_by_r²SCAN+rVV10_at_400_C": {"equation": "MoO₂Cl₂ → MoOCl₂* + O*", "doubts": ["Its way in between the inhibitors wasn't followed all the way from the gas, and may have a higher point.", "Some of these results are doubtful; see the notes after them."], "sort": "scission of its Mo–O bond", "lengths_at_its_top_Å": {"Mo–O, parting": 2.87}, "reaction_energy_eV": {"r²SCAN+rVV10": -3.26, "rev-vdW-DF2": -2.77, "optB88-vdW": -3.04, "spread": "0.49 eV (15%)"}, "vibrations": "estimated", "notes_on_the_results": {"doubts": ["The search moved inhibitors by up to 2.9 Å across the face, and the energies include that. No barrier to those moves was calculated, so the layer may block more than this shows."]}}, "notes_on_the_results": {"doubts": ["The bound precursor is partly or wholly an ion, with no bond to the face or the layer. Such ions repel, so this binding holds only for about one to a cell, and doesn't show that they would fill the sites. No hybrid checked that transfer of charge, which semilocal functionals tend to overstate."]}}}, "comparison": {"about": "These are calculated steps on ideal slabs, and no forecast of whether or where a film grows, even where the methods agree. A rule that we built on such steps called 22 of 50 published cases of selective deposition rightly (44%), where always saying “no selectivity” gets 25. What follows comes from the same states as the rates above. The precursor's uptake is how often an empty site gains it for at least a second. Where the bound molecule stays that long, every collision is assumed to count, less any that a calculated saddle before that state turns back. Otherwise it's the collisions times the chance of its likeliest reaction that leaves its central atom there. It has a range where a product can fall back or carry that atom off, or where the whole molecule, if it ignored its neighbours, would fill most sites but leaves within a second, as the further step that uses that state up takes a second or no time. Where r²SCAN+rVV10 has a by-product leave within that second, its calculated exit is the further step, and gives no range. By our own criterion the inhibitor stays where a lone molecule takes the layer's form within 100 s at 100 Pa, and then can't return to the gas within a second. A form that loses an H to a metal, or an acidic one to a bare metallic nitride's N or a metal's adsorbed O (whose hop to the metal is assumed), stays instead unless it's over 0.2 eV uphill in free energy, with that H adsorbed or gone as H₂ at 0.1 Pa, and always where we lack the H's energy. The layer is then taken to be complete, unless heat removes one of its molecules, or takes one over the top of a scission on a metal (other than a β hydrogen's), within a second, which may only thin it, and the precursor then has no rate. Nor has it where a form that wouldn't last crosses such a top, or loses one of two fragments other than H, sooner than it returns to the gas. Otherwise, where no form stays the surface is taken to be clean, though a few molecules may still break there, and where only another form does, whose layer wasn't calculated, the precursor has no rate. A layer is full by our own cut-off on what a further molecule gains, and a missing molecule's site is as it was before the inhibitor came. Further bonds, cross-links and reactions of a molecule's leftover ligands are left out, and only a few sorts of loss were searched. A form that has given off a by-product is assumed not to return, though on a hydroxylated oxide it might, by taking a neighbouring OH's proton.", "the_inhibitor's_fate": {"Mo(110)": {"note": "These leave out its decomposition, which has no calculated rate.", "r²SCAN+rVV10": ["stays unless it decomposes", "stays but may not fill its layer", "stays but may not fill its layer"], "rev-vdW-DF2": ["stays but may not fill its layer", "stays but may not fill its layer", "stays but may not fill its layer"], "optB88-vdW": ["stays but may not fill its layer", "stays but may not fill its layer", "stays but may not fill its layer"]}, "AlN": {"r²SCAN+rVV10": ["reacts too slowly to stay", "reacts too slowly to stay", "reacts too slowly to stay"], "rev-vdW-DF2": ["reacts too slowly to stay", "reacts too slowly to stay", "reacts too slowly to stay"], "optB88-vdW": ["reacts too slowly to stay", "reacts too slowly to stay", "reacts too slowly to stay"], "HSE06-D3(BJ)": ["reacts too slowly to stay", "reacts too slowly to stay", "reacts too slowly to stay"], "ωB97M-V": ["reacts too slowly to stay", "reacts too slowly to stay", "reacts too slowly to stay"]}}, "log10_of_the_precursor's_uptake_on_Mo(110)_over_that_on_AlN": {"without the inhibitor": {"r²SCAN+rVV10": ["2.1 to 5.4", "2.9 to 5.5", "3.4 to 5.5"], "rev-vdW-DF2": ["3.9 to 7.1", "4.4 to 6.8", "4.6 to 6.6"], "optB88-vdW": ["3.0 to 6.0", "3.7 to 5.9", "4.0 to 5.9"], "spread": [1.8, 1.5, 1.2]}}, "at_400_C": {"the inhibitor": "By r²SCAN+rVV10, on Mo(110) the inhibitor stays but may not fill its layer, and on AlN it reacts too slowly to stay. On Mo(110) H₂ removes a better-held molecule of the layer in very roughly 10^2 s (C₄H₇O* + H₂ → butanal + H*, +0.9 eV), which may only thin it, as it's crowded. What that leaves can differ from the calculated gap. On Mo(110) the full layer's free energy is about 0.4 eV a cell above that of 6 of its 9 molecules, with its by-product at 0.1 Pa, so it may not fill. On Mo(110) no rate is given for the layer's loss by heat. On AlN the inhibitor might stay by a reaction that was only partly calculated. The film's own surface is like Mo(110), so in this model further doses of the inhibitor would fare on the film as they do there.", "without the inhibitor": "By r²SCAN+rVV10, on Mo(110) the precursor binds by 5.1 eV and stays, and is assumed to be taken up at every collision, which is an upper limit, as any barrier on its way in is left out. On Mo(110) its bound state already has a bond far longer than in the gas, and so is partly reacted. On AlN the precursor is taken up by reacting (N–H* + MoO₂Cl₂ → N–MoO₂Cl* + HCl), at about 10^-1 s⁻¹, or at about 10^1 s⁻¹ if the product of another path (N–H* + MoO₂Cl₂ → N–MoOCl₂(OH)*), which can fall back, is used up at once. On AlN part of that reaction's way has no calculated top, so the rate may be too high. On AlN that reaction may have an easier way than the one that is given, so the rate may be too low. Its calculated uptake is at least tenfold faster on Mo(110) by all 3 methods."}}, "run_times": {"about": "Measured hours of all the calculations that this pair draws on, most of which other records share. A card is a GPU.", "programs": ["dft", "dft", "PET-MAD-S 1.6.0", "simple-dftd3 1.7"], "r²SCAN+rVV10": {"core_hours": 1474.71, "card_hours": 0.52}, "rev-vdW-DF2": {"core_hours": 256.68}, "optB88-vdW": {"core_hours": 218.18}, "HSE06-D3(BJ)": {"core_hours": 1.06, "card_hours": 0.1}, "ωB97M-V": {"core_hours": 5.36, "card_hours": 0.17}, "searches, and other runs": {"core_hours": 657.42, "card_hours": 0.29}}}